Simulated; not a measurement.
{"formula": "Hg2As3Br", "space_group": "C2/c", "property": "point defect", "of": {"defect": "O on Br's site"}, "method": {"name": "r²SCAN+rVV10 supercell at one k-point, searched from several starting structures in PBEsol, corrected for its size, and set against HSE06's band edges", "program": "VASP 6.6.1, with our DFT code for the band edges and the permittivity, and pydefect 0.10.1 for the correction", "known_error": "Twenty-four acceptors' levels were 0.26 eV from measured ones on average, and mostly too deep; formation energies were 0.5 eV off for Schottky and Frenkel pairs, nearly all in halides, and a like calculation of neutral oxygen vacancies was 0.8 eV off."}, "notes": ["Charges from +1 to −1 were calculated, in a supercell of 48 atoms whose images lie 10.6 Å apart. There, at one mean-value k-point, away from Γ, VASP relaxed eleven defect structures with PBEsol, and then, with r²SCAN+rVV10, the best at each charge that the defect held. A relaxation stops, often at its first step in the second functional, once it is predicted to gain under 4 meV more in the first or 8 meV in the second, and that gain is counted. One that runs out of steps may have up to 50 meV left. The size correction (after Kumagai and Oba) uses a static permittivity of 18 to 21 by axis.", "Br₂ and O₂ are taken as no richer than at 1000 K and 1 bar, and all else is at 0 K.", "The remaining notes are on the crystal's structure and ground state.", "Without spin–orbit coupling, a narrow gap in r²SCAN+rVV10 of a compound of Sb, Te, Hg or Tl can be too wide as well as too narrow."], "caution": "Some of these results are doubtful; see the notes after them.", "structure": {"cell": {"a": 8.121, "b": 9.32, "c": 8.171, "beta": 99.25}, "sites": [["Hg", "8f", 0.2213, 0.1321, 0.1538], ["As", "4e", 0, 0.295, 0.25], ["As", "8f", 0.1292, 0.4387, 0.4855], ["Br", "4e", 0, 0.8653, 0.25]], "relaxed_in": "r²SCAN+rVV10", "starting_structure": "a calculated one from the Materials Project"}, "values": {"host_band_gap_eV": 1.46, "stable_charges": [1, -1], "transition_levels": [{"charges": "+1/-1", "above_valence_band_eV": 1.05, "below_conduction_band_eV": 0.41}], "formation_energy_with_fermi_level_at_valence_band_top_eV": {"+1": 0.79, "0": 2.1, "-1": 2.89}, "formation_energy_with_fermi_level_in_mid_gap_eV": 1.52, "growth_for_these_energies": {"favours_the_defect": "most", "chemical_potentials_from_elements_at_0_K_eV": {"O": -2.17, "Br": -1.25}, "in_equilibrium_with": ["elemental As", "elemental Hg", "solid As₂O₃ from the Materials Project"]}, "capture_of_a_carrier": {"charge_before": -1, "captures": "hole", "zero_phonon_line_eV": 0.79, "relaxation_energy_eV": 0.27, "mean_phonon_energy_meV": 11, "huang_rhys_factor": 25.9, "classical_barrier_to_nonradiative_capture_eV": 0.24, "emission_peak_if_radiative_eV": 0.51, "emission_width_at_300_K_eV": 0.28}}, "ground_state": {"method": "r²SCAN+rVV10", "program": "our DFT code", "energy_above_hull_meV_per_atom": 0, "magnetic_order": "none"}, "notes_on_the_results": {"notes": ["Aligned by the mean electrostatic potential, HSE06's valence-band top lies 0.14 eV below r²SCAN+rVV10's, and its conduction-band bottom 0.16 eV above r²SCAN+rVV10's, whose gap is 1.16 eV with the supercell's settings. These values leave out spin–orbit coupling, which hardly changes the ground state's gap. Unless it is said below, a deep level stays put while those edges move, so its depth changes by that edge's shift.", "The level (+1/−1) takes more than one electron at once (negative U), and there the charge 0 lies 0.27 eV higher.", "At a charge of −1, it has 1 As at 1.73 Å and 2 Hg at 2.73 Å, where Br had 6 Hg at 3.15 to 3.49 Å and 2 As at 3.81 Å (of which 4 Hg are now 3.38 to 4.48 Å away and 1 As is now 4.14 Å away), and lies 1.2 Å off the site, and one As atom has moved 1.0 Å towards the defect's site. At a charge of +1, it has 1 As at 1.70 Å and 1 Hg at 2.42 Å, where Br had 6 Hg at 3.15 to 3.49 Å and 2 As at 3.81 Å (of which 5 Hg are now 3.92 to 5.81 Å away and 1 As is now 4.66 Å away), and lies 2.7 Å off the site.", "At a charge of −1 the defect can capture a hole from the valence-band top, which frees 0.79 eV. The atoms then move, by 7.5 amu^½ Å in mass-weighted distance, and give 0.27 eV to phonons, so the emission peaks at 0.51 eV. Of that relaxation, 0.04 eV is the correction for the cell's size, mostly for the ions' polarisation beyond it. The motion and its forces are only those within the cell. By the forces that set off that motion, the phonons' mean energy is 11 meV, and so the Huang–Rhys factor is 26. That makes the band 0.13 eV wide at half its height in the cold, and 0.28 eV at 300 K. The two states' parabolas cross 0.24 eV up, which is the classical barrier to capture without light. Any error in HSE06's gap passes into these energies. This capture is at the level (0/−1), 0.79 eV above the valence-band top and 0.68 eV below the conduction-band bottom. That isn't among the levels above, since the state at a charge of 0 misses being stable by 0.27 eV where it comes nearest. In that state, with one unpaired electron and 56% of the atoms' spin on one Hg, one As and one O, it has 1 As at 1.73 Å and 3 Hg at 2.88 to 3.07 Å, where Br had 6 Hg at 3.15 to 3.49 Å and 2 As at 3.81 Å (of which 3 Hg are now 3.56 to 4.56 Å away and 1 As is now 4.14 Å away), and lies 1.5 Å off the site. Stiff modes rule the phonons' mean energy, so the Huang–Rhys factor is a lower bound. In our tests in GaN, this method's emission peaks were 0.15 to 0.9 eV too low.", "At a charge of +1 and −1 at least one starting structure didn't settle, or rearranged the whole cell, and is left out.", "At a charge of +1 it has moved so far that it is really an interstitial beside a vacancy. Only the nearest neighbours are listed, so longer bonds may be left out.", "The remaining notes are on the crystal's structure and ground state.", "Learned potentials relaxed some other structures of this formula and put them higher, and DFT didn't calculate them, so one may still be lower."]}, "run_times": {"this_property": ["Our DFT code, r²SCAN single point, 2 runs (12 atoms): 11 s (32 k-points) and 27 s (147 k-points) on 4 vCPUs (AMD EPYC).", "Our DFT code, r²SCAN single point with band energies, 3 runs (12 atoms, 32 k-points): from 8 s (bands at 55 k-points) to 11 s (bands at 72 k-points) on 16 vCPUs (AMD EPYC), summing to 28 s.", "Our DFT code, HSE06 single point with band energies (12 atoms, 63 k-points, bands at 8 k-points): 3.6 min on 16 vCPUs (AMD EPYC).", "Our DFT code, r²SCAN single point with band energies (12 atoms, 75 k-points, bands at 4 k-points): 18 s on 4 vCPUs (Intel Xeon).", "Our DFT code, r²SCAN DFPT Γ-point phonons, permittivity and Born charges with their ground state (12 atoms, 75 k-points, further k-points of its own for the field's response): 3.1 min on 16 vCPUs (Intel Xeon).", "pydefect, finite-size charge corrections, 10 runs: 2 to 3 s each on 4 vCPUs, summing to 27 s.", "Its runs, timed or not, include those on the perfect crystal, and any on an element, but not those behind its hull of competing phases."]}}